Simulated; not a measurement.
{"formula": "BiIrS2", "space_group": "P3m1", "property": "band gap", "method": {"name": "HSE06, without phonons or spin–orbit coupling, but for the values that name the coupling", "program": "dft", "known_error": "In our tests HSE06 closed several narrow gaps, of up to 0.3 eV, and an optical one of 0.75 eV. A zero can also be false where the real crystal has a lower symmetry."}, "notes": ["The calculation keeps the crystal's symmetry, so it could miss a gap that needs orbitals or charges to order, or atoms to pair."], "values": {"band_gap_eV": 0.0, "band_gap_with_spin_orbit_eV": 0.0}, "structure": {"cell": {"a": 3.54, "c": 7.868}, "sites": [["Bi", "1a", 0, 0, 0], ["Ir", "1b", "1/3", "2/3", 0.4848], ["S", "1a", 0, 0, 0.3396], ["S", "1c", "2/3", "1/3", 0.6419]], "relaxed_in": "r²SCAN+rVV10", "starting_structure": "a calculated one from the Alexandria database"}, "ground_state": {"method": "r²SCAN+rVV10", "program": "dft", "energy_above_hull_meV_per_atom": 81, "band_gap_eV": 0.0, "band_gap_with_spin_orbit_eV": 0.0, "magnetic_order": "none"}, "notes_on_the_results": {"notes": ["When HSE06 is made self-consistent with spin–orbit coupling, there is still no gap."]}, "run_times": {"this_property": ["HSE06 single point with band energies (4 atoms, 243 k-points, bands at 5 k-points): 34 s on 16 vCPUs (Intel Xeon).", "HSE06 single point (4 atoms, 243 k-points): 19 s on 16 vCPUs (Intel Xeon).", "r²SCAN+SOC single point with band energies (4 atoms, 450 k-points, with a search for the band edges over many further k-points): 17 s on 16 vCPUs (Intel Xeon).", "HSE06+SOC single point with band energies (4 atoms, 243 k-points, bands at 3 k-points): 3.9 min on 16 vCPUs (Intel Xeon).", "r²SCAN single point, 2 runs (4 atoms): 5 s (144 k-points) and 31 s (3,087 k-points) on 4 vCPUs (Intel Xeon).", "r²SCAN single point with band energies (4 atoms, 605 k-points, bands at 323 k-points): 18 s on 4 vCPUs (Intel Xeon).", "Together these used 85 vCPU-minutes."]}}